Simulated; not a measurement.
{"formula": "Na2Mg2AsP", "space_group": "P4mm", "property": "relaxed structure and formation energy", "method": {"name": "r²SCAN", "program": "dft", "known_error": "On compounds other than oxides and halides in our tests, it missed measured formation enthalpies by 0.06 eV per atom and volumes by 1.6% on average. Its competing phases and elements may have used any of our builds. Put on one zero, their energies agreed within 0.13 meV per atom in nine of ten, but about one magnetic run in fifty ended in another state."}, "notes": ["A learned potential took the relaxation's first steps, and DFT finished it. No distortion of lower symmetry was looked for, except any that an order of spins or orbitals brings, so the crystal may be unstable against one.", "The hull is built from a list of measured and predicted phases of these elements, in the same method. Most of those were relaxed by a learned potential and then loosely by DFT, which in a few left the potential's cell as it was.", "A label such as Na1 counts that element's sites, in the structure's order.", "Our list of phases has no other structure of this formula, so none was compared.", "The gap in r²SCAN is typically 20 to 30% too narrow, by our tests."], "values": {"formation_energy_eV_per_atom": -0.777, "energy_above_hull_meV_per_atom": 5, "cohesive_energy_eV_per_atom": 2.75, "band_gap_eV": 1.96, "gap_is_direct": true, "least_direct_gap_eV": 1.96, "density_g_per_cm3": 2.51, "volume_Å3_per_atom": 22.07, "magnetic_order": "none", "dimensions_of_bonding": 3, "is_polar": true, "nearest_neighbours_Å": {"Mg–P": 2.61, "Mg–As": 2.66, "Na–As": 2.93, "Na–P": 2.93}, "neighbours": {"Na1": "1 As at 2.93 Å and 4 P at 3.26 Å [NaAsP₄ square pyramid]", "Na2": "1 P at 2.93 Å and 4 As at 3.26 Å [NaPAs₄ square pyramid]", "Mg": "2 P at 2.61 Å and 2 As at 2.66 Å [MgP₂As₂ tetrahedron]", "As": "4 Mg at 2.66 Å and 5 Na (1 at 2.93 and 4 at 3.26 Å)", "P": "4 Mg at 2.61 Å and 5 Na (1 at 2.93 and 4 at 3.26 Å)"}, "shortest_distances_of_other_pairs_Å": {"Mg–Mg": 3.08, "Na–Mg": 3.34, "Na–Na": 3.58}, "lowest_mixture_of_other_formulas": [{"formula": "NaMgAs", "space_group": "P4/nmm", "share_of_atoms": 0.5, "formation_energy_eV_per_atom": -0.792, "structure_is_from": "the Materials Project"}, {"formula": "NaMgP", "space_group": "P4/nmm", "share_of_atoms": 0.5, "formation_energy_eV_per_atom": -0.772, "structure_is_from": "our own calculations"}], "energy_above_that_mixture_meV_per_atom": 5}, "structure": {"cell": {"a": 4.349, "c": 7.002}, "sites": [["Na", "1a", 0, 0, 0], ["Na", "1b", 0.5, 0.5, 0.2619], ["Mg", "2c", 0.5, 0, 0.6379], ["As", "1a", 0, 0, 0.418], ["P", "1b", 0.5, 0.5, 0.8436]], "relaxed_in": "r²SCAN", "before_relaxation": {"source": "a calculated one from the Open Quantum Materials Database", "space_group": "P4mm", "cell": {"a": 4.343, "c": 7.023}, "sites": [["Na", "1a", 0, 0, 0], ["Na", "1b", 0.5, 0.5, 0.2603], ["Mg", "2c", 0.5, 0, 0.6366], ["As", "1a", 0, 0, 0.4136], ["P", "1b", 0.5, 0.5, 0.8427]]}}, "notes_on_the_results": {"notes": ["Through its 1 As and 4 P, Na1 shares edges with 8 Na and 4 Mg, and corners with 4 Na (Na–P–Na 141°) and 12 Mg. Through its 4 As and 1 P, Na2 shares edges with 8 Na and 4 Mg, and corners with 4 Na (Na–As–Na 141°) and 12 Mg. Through its 2 As and 2 P, Mg shares edges with 4 Na and 4 Mg, and corners with 12 Na and 4 Mg (Mg–As/P–Mg 109 to 113°).", "The formation energy is relative to bcc Na, hcp Mg, black As (not its usual form) and black P (measured enthalpies usually start from red P or else from white P, which lies higher).", "No moments survive from a start with parallel spins.", "The band gap is direct, at Γ."]}, "run_times": {"relaxation_and_ground_state": ["The learned potential PET-MAD, first guess at the structure, which DFT may not use (6 atoms): 10 s on 4 vCPUs (AMD EPYC).", "r²SCAN single point, 2 runs (6 atoms): 9 s (294 k-points) and 10 s (64 k-points, spin-polarised) on 4 vCPUs (AMD EPYC).", "r²SCAN relaxation (6 atoms, 64 k-points, 5 steps): 10 s on 4 vCPUs (AMD EPYC).", "r²SCAN single point with band energies, 3 runs (6 atoms, 64 k-points): from 7 s (bands at 17 k-points) to 12 s (bands at 63 k-points) on 4 vCPUs (AMD EPYC), summing to 26 s.", "Together these used 4.3 vCPU-minutes."]}}